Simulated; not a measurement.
{"material": "amorphous B₅₅H₂₃N₁₆C₆ at 2.103 g/cm³", "family": "covalent amorphous films", "design": {"base": "B", "second": "N", "second_percent": 16, "third": "H", "third_percent": 23, "fourth": "C", "fourth_percent": 6, "packing": 82}, "nominal_atomic_percent": {"B": 55.0, "C": 6.0, "H": 23.0, "N": 16.0}, "method": "One cell of this glass, which learned potentials quenched from the melt and DFT then relaxed. One cell's values scatter about the glass's. Springs hindered gas molecules from forming while it was hot, and where there is Si they also hinder any O from bonding to C or H. The density is an input. So fast a quench leaves far more dangling bonds than a real film has, and the composition may really crystallise or unmix. VASP then calculated the cells in r²SCAN+rVV10 at one k-point, without spin. A cell counts as relaxed if no force is over 0.15 eV/Å. A learned potential proposes how the ions follow a strain or a field, and directions in which it slides are pinned. That can leave one cell's modulus a fifth too high. The moduli are Voigt's averages, an upper bound. Neighbours are counted within 0.4 Å of the sum of their covalent radii but not across four-membered rings, and their means are over the atoms other than hydrogen. The mean bond length averages each kind of bond's median, and leaves out bonds to hydrogen. The formation energy is from the elements' crystals and molecules, whose runs had their own cutoff and k-meshes, with no correction. The electrons' responses are plain r²SCAN's. The spectrum is of independent electrons on a finer mesh, with the empty bands raised by HSE06's shift. The index is at 633 nm, from ε∞ in a finite field, with that spectrum's dispersion. A defect's absorption can pull a cell's index below √ε∞.", "check_against_measurements": {"summary": "Against measurements on deposited films, at their measured densities, this method's mean error, and its root-mean-square error in a change, were: Young's modulus 15% high and 31% (9 cases, and 4 with no value); index 31% high and 76% (10 cases, and 7 with no value); dielectric constant κ 4% low and 23% (13 cases, and 1 with no value). Over amorphous materials of all sorts, they were 1% high and 2% for 50 bond lengths, and 1% high and 13% for 53 coordination numbers. The index did no better than predicting no change. No formation energy or thermal conductivity was compared.", "properties": {"Young's modulus": {"bar": "missed, with an error in a change of 31%, against a bar of 22% and 143% for predicting no change", "least_change_taken_as_resolved": "37%"}, "dielectric constant κ": {"bar": "missed, with an error in a change of 23%, against a bar of 15% and 40% for predicting no change", "least_change_taken_as_resolved": "27%"}, "mean bond length": {"bar": "missed, with an error in a change of 2.7% among films, against a bar of 2% and 22% for predicting no change", "least_change_taken_as_resolved": "4%"}, "mean coordination number": {"bar": "missed, with an error in a change of 13% (15% among films), against a bar of 10% and 69% for predicting no change", "least_change_taken_as_resolved": "17%"}}, "failed": {"refractive index": "an error in a change of 76%, against a bar of 3.5% and 18% for predicting no change"}}, "atoms_in_the_cell": {"B": 66, "C": 7, "H": 27, "N": 19}, "density_g_per_cm3": 2.103, "youngs_modulus_gpa": 210.357, "mean_coordination": 4.598, "mean_bond_length_angstrom": 1.679, "formation_energy_ev_per_atom": -0.169, "pressure_gpa": 3.387, "static_dielectric_constant": 8.758, "refractive_index": 2.779, "bulk_modulus_gpa": 129.172, "shear_modulus_gpa": 85.609, "electronic_dielectric_constant": 6.766, "hse06_gap_between_levels_at_gamma_ev": 1.428, "failures": [], "structure_from_the_learned_potential": {"cubic_cell_side_angstrom": 9.515, "positions_angstrom": {"B": [[1.5, 6.737, 4.846], [0.862, 8.94, 3.521], [2.054, 4.12, 0.352], [8.664, 2.266, 9.163], [5.275, 2.033, 9.066], [0.158, 4.842, 2.571], [2.147, 2.14, 6.257], [7.806, 1.833, 7.653], [7.015, 9.054, 4.45], [6.358, 0.944, 8.129], [2.901, 1.007, 3.629], [1.447, 3.741, 2.059], [5.542, 3.131, 2.526], [7.734, 1.699, 1.026], [3.133, 0.019, 8.486], [6.151, 2.48, 1.066], [5.667, 7.235, 2.913], [3.797, 3.454, 2.524], [2.937, 2.675, 4.096], [4.765, 3.057, 4.041], [5.531, 1.473, 3.572], [2.145, 2.778, 8.844], [3.038, 6.816, 8.526], [4.171, 1.627, 4.777], [8.224, 4.925, 3.683], [9.436, 4.319, 0.918], [2.95, 9.164, 0.612], [1.355, 7.205, 7.575], [1.991, 8.191, 8.966], [0.609, 3.346, 9.21], [1.756, 8.046, 1.336], [5.672, 7.471, 5.126], [7.648, 7.384, 6.506], [6.532, 4.781, 2.534], [2.882, 4.715, 1.743], [6.251, 3.827, 4.022], [7.64, 3.503, 8.318], [3.883, 8.657, 3.881], [3.444, 7.402, 6.106], [0.094, 1.023, 5.503], [9.012, 5.636, 6.973], [3.667, 1.969, 8.538], [6.229, 2.627, 7.727], [2.531, 5.674, 0.195], [7.81, 0.748, 9.051], [6.118, 3.589, 9.208], [5.32, 6.593, 7.372], [1.858, 0.778, 1.615], [4.023, 8.092, 9.375], [1.196, 0.344, 7.88], [0.86, 6.511, 2.489], [6.303, 0.875, 0.404], [1.968, 9.049, 5.594], [0.796, 1.672, 8.933], [2.329, 1.157, 9.455], [3.553, 7.759, 1.476], [8.793, 6.43, 4.441], [8.056, 3.466, 5.901], [8.074, 4.667, 1.88], [2.337, 2.257, 2.47], [1.838, 5.242, 3.069], [0.769, 5.267, 9.194], [7.652, 3.4, 0.62], [9.253, 5.958, 1.252], [2.457, 6.466, 1.801], [2.39, 4.397, 5.558]], "C": [[8.708, 2.077, 6.291], [7.988, 4.486, 7.121], [7.261, 6.932, 0.043], [2.917, 2.805, 7.423], [8.319, 7.202, 1.049], [1.457, 0.712, 6.365], [3.244, 4.198, 6.902]], "H": [[9.328, 8.325, 8.594], [7.903, 8.12, 7.388], [7.342, 1.551, 4.531], [5.47, 4.565, 9.311], [8.353, 9.248, 9.143], [5.978, 9.418, 0.997], [4.312, 1.29, 5.893], [5.69, 5.946, 8.259], [7.642, 8.916, 5.482], [4.28, 4.234, 6.529], [0.026, 2.571, 6.817], [3.512, 2.387, 1.774], [4.989, 8.944, 2.152], [3.214, 4.905, 7.706], [6.494, 6.289, 0.444], [3.882, 0.033, 7.571], [8.832, 0.835, 3.576], [8.907, 8.081, 0.811], [4.769, 5.718, 1.955], [5.112, 8.217, 8.964], [5.749, 2.983, 6.698], [5.944, 0.093, 7.416], [8.324, 1.357, 1.984], [7.046, 4.991, 6.903], [7.671, 6.386, 8.715], [7.884, 7.466, 2.013], [6.793, 7.839, 9.201]], "N": [[1.977, 3.087, 5.14], [6.746, 0.875, 4.068], [0.716, 8.465, 8.165], [0.019, 0.466, 4.199], [2.074, 5.472, 4.572], [0.513, 7.288, 3.791], [1.922, 7.589, 6.039], [6.226, 7.023, 6.335], [5.638, 5.929, 2.447], [4.284, 7.793, 5.024], [7.545, 3.877, 4.584], [4.344, 0.602, 3.632], [1.071, 9.137, 2.066], [3.92, 6.838, 7.276], [8.716, 6.631, 5.86], [4.516, 8.12, 2.541], [0.561, 5.951, 7.856], [2.364, 9.174, 4.167], [6.526, 7.792, 3.946]]}}, "structure_relaxed_by_dft": {"cubic_cell_side_angstrom": 9.515, "positions_angstrom": {"B": [[1.478, 6.73, 4.866], [0.803, 8.923, 3.532], [2.132, 4.114, 0.368], [8.622, 2.295, 9.187], [5.257, 2.063, 9.071], [0.183, 4.835, 2.561], [2.128, 2.15, 6.259], [7.794, 1.869, 7.648], [7.042, 8.932, 4.426], [6.346, 0.964, 8.142], [2.897, 0.963, 3.644], [1.478, 3.742, 2.061], [5.533, 2.977, 2.573], [7.709, 1.711, 1.048], [3.099, 0.103, 8.509], [6.129, 2.497, 1.07], [5.695, 7.118, 2.878], [3.83, 3.417, 2.591], [2.905, 2.629, 4.102], [4.761, 2.964, 4.101], [5.528, 1.397, 3.624], [2.127, 2.822, 8.788], [3.1, 6.792, 8.508], [4.167, 1.533, 4.79], [8.315, 4.865, 3.682], [9.479, 4.437, 0.825], [2.867, 9.187, 0.654], [1.357, 7.215, 7.514], [2.089, 8.184, 8.854], [0.624, 3.292, 9.316], [1.729, 8.075, 1.404], [5.681, 7.443, 5.114], [7.702, 7.584, 6.417], [6.506, 4.626, 2.499], [2.931, 4.717, 1.787], [6.257, 3.661, 4.049], [7.622, 3.522, 8.305], [3.878, 8.58, 3.835], [3.467, 7.366, 6.086], [0.099, 1.042, 5.524], [9.005, 5.661, 6.977], [3.671, 1.956, 8.496], [6.217, 2.646, 7.732], [2.57, 5.699, 0.212], [7.819, 0.766, 9.062], [6.094, 3.621, 9.205], [5.389, 6.626, 7.35], [1.797, 0.756, 1.633], [3.951, 8.285, 9.261], [1.275, 0.347, 7.898], [0.807, 6.512, 2.511], [6.299, 0.882, 0.409], [1.969, 9.046, 5.571], [0.763, 1.696, 8.925], [2.238, 1.169, 9.47], [3.552, 7.788, 1.406], [8.831, 6.403, 4.475], [8.068, 3.503, 5.888], [8.116, 4.615, 1.909], [2.302, 2.222, 2.462], [1.844, 5.265, 3.058], [0.831, 5.373, 9.193], [7.605, 3.416, 0.63], [9.192, 6.014, 1.319], [2.387, 6.486, 1.763], [2.422, 4.401, 5.523]], "C": [[8.702, 2.104, 6.292], [8.004, 4.51, 7.111], [7.205, 6.979, 0.004], [2.914, 2.828, 7.394], [8.238, 7.245, 1.048], [1.467, 0.716, 6.355], [3.278, 4.215, 6.858]], "H": [[9.394, 8.31, 8.652], [7.979, 8.318, 7.303], [7.301, 1.395, 4.733], [5.434, 4.597, 9.302], [8.377, 9.268, 9.132], [5.953, 9.441, 1.02], [4.271, 1.126, 5.895], [5.767, 5.943, 8.206], [7.761, 8.752, 5.442], [4.333, 4.276, 6.542], [0.018, 2.59, 6.839], [3.478, 2.389, 1.796], [5.092, 8.841, 2.124], [3.191, 4.932, 7.655], [6.382, 6.398, 0.402], [3.933, 0.566, 7.749], [8.815, 0.852, 3.6], [8.862, 8.104, 0.812], [4.704, 5.488, 2.198], [5.069, 8.386, 8.926], [5.745, 3.008, 6.703], [5.91, 0.108, 7.44], [8.285, 1.366, 2.023], [7.073, 5.035, 6.862], [7.632, 6.386, 8.712], [7.8, 7.549, 2.003], [6.808, 7.894, 9.09]], "N": [[1.959, 3.094, 5.137], [6.72, 0.757, 4.196], [0.756, 8.46, 8.167], [9.506, 0.46, 4.231], [2.073, 5.482, 4.561], [0.475, 7.284, 3.809], [1.945, 7.587, 6.044], [6.276, 7.144, 6.347], [5.655, 5.774, 2.476], [4.28, 7.707, 4.964], [7.565, 3.864, 4.546], [4.329, 0.523, 3.598], [0.94, 9.122, 2.064], [3.977, 6.847, 7.268], [8.746, 6.658, 5.88], [4.572, 8.014, 2.46], [0.593, 5.963, 7.844], [2.341, 9.126, 4.136], [6.561, 7.666, 3.913]]}}, "run_times": ["melt and quenches on learned NEPs in LAMMPS, and an anneal on PET-MAD-S 1.6, 6 runs (117 to 122 atoms): 5,975 to 8,356 s each on 4 vCPUs (AMD EPYC).", "r²SCAN+rVV10 relaxation in VASP, 6 runs (117 to 122 atoms): 260 to 1,216 s each on 16 vCPUs (AMD EPYC, Intel Xeon).", "r²SCAN response to a field in VASP, 4 runs (117 to 119 atoms): 479 to 928 s each on 16 vCPUs (AMD EPYC, Intel Xeon).", "r²SCAN+rVV10 force constants in VASP, with no result: 446 s on 16 vCPUs (AMD EPYC).", "r²SCAN+rVV10 elastic constants in VASP, 5 runs (117 to 119 atoms): 442 to 1,769 s each on 16 vCPUs (AMD EPYC, Intel Xeon).", "HSE06 levels in VASP, 4 runs (117 to 119 atoms): 48 to 105 s each on 16 vCPUs (AMD EPYC, Intel Xeon).", "r²SCAN optical spectrum in VASP, 4 runs (117 to 119 atoms): 236 to 352 s each on 16 vCPUs (AMD EPYC, Intel Xeon).", "r²SCAN+rVV10 force constants in VASP, 3 runs (119 atoms): 477 to 796 s each on 16 vCPUs (AMD EPYC, Intel Xeon).", "r²SCAN+rVV10 elastic constants in VASP, with no result: 386 s on 16 vCPUs (Intel Xeon)."]}